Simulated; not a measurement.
{"formula": "Fe2MoAl", "space_group": "Fm-3m", "property": "surface energy and work function", "of": {"face": "(1 0 0)", "terminations": ["MoAl, with 2 Fe at 1.47 Å beneath it as cut", "2 Fe, with MoAl at 1.47 Å beneath it as cut"]}, "method": {"name": "r²SCAN on a slab", "program": "dft", "known_error": "In our r²SCAN tests on four faces of Fe and Ni, work functions were 0.25 to 1.0 eV too low, and Fe's mean surface energy matched measurement; other magnets' are untested."}, "notes": ["The slab was started in the crystal's magnetic order, and no other was tried at the face.", "The surface stress is rough: in our test on one face of a metal, it went from 0.8 to 1.9 N/m with the mesh and the thickness.", "The moments are sizes, for each element's outermost atoms, however deep those lie. Each is within a sphere whose radius is about 0.4 of its atom's shortest bond, so a change in that bond at the face changes the value by that alone.", "The cut breaks 22.6 Fe–Al (2.56 Å), 22.6 Fe–Mo (2.56 Å), 11.3 Fe–Fe (2.93 Å) and 11.3 Mo–Al (2.93 Å) bonds per nm², for the two new faces together.", "The slab's two sides differ, so its energy and stress are their means, and any pair of numbers is in the order of the terminations.", "The slab is bare and stoichiometric. A learned potential (PET-OMat) chose its cut and starting positions, from which r²SCAN relaxed it, with its middle held. A reconstruction may have been missed, and no other thickness was tried.", "The remaining notes are on the crystal's structure and ground state.", "r²SCAN puts the magnetic metals Cr, Fe and Co too low in energy beside many of their compounds, so one that has been made can seem unstable, most of all where that element is among its competing phases.", "r²SCAN can give a metal moments that are too large, or that the real one lacks, and can choose the wrong order."], "caution": "The crystal's structure or ground state is in some doubt; see the notes after the results.", "values": {"mean_surface_energy_J_per_m2": 2.66, "work_function_eV": [4.28, 3.67], "mean_tensile_surface_stress_averaged_over_directions_N_per_m": 3.1, "outer_atoms_move_out_from_slab_middle_A": [{"Mo": -0.1, "Al": 0.06}, {"Fe": 0.05}], "moment_within_spheres_of_topmost_atoms_μB": [{"Fe": 2.32}, {"Fe": 3.0}], "their_moment_within_spheres_in_the_crystal_μB": [{"Fe": 2.23}, {"Fe": 2.23}]}, "structure": {"cell": {"a": 5.921}, "sites": [["Fe", "8c", 0.25, 0.25, 0.25], ["Mo", "4a", 0, 0, 0], ["Al", "4b", 0.5, 0.5, 0.5]], "relaxed_in": "r²SCAN", "starting_structure": "a calculated one from the Materials Project", "slab": {"atoms": 16, "thickness_A": 11.7, "surface_cell": {"a": 4.21, "b": 4.21, "gamma": 90.0}}}, "ground_state": {"method": "r²SCAN", "program": "dft", "energy_above_hull_meV_per_atom": 99, "magnetic_order": "antiferromagnetic"}, "notes_on_the_results": {"notes": ["Another cut of this face gives 2.75 J/m².", "The remaining notes are on the crystal's structure and ground state.", "In its magnetic order, a distortion strains the crystal by up to 1.0%, which is averaged out in the structure that is given."]}, "run_times": {"this_property": ["The learned potential PET-OMat, first guess at the structure, which DFT may not use (8 atoms): 8 s on 4 vCPUs (Intel Xeon).", "The learned potential PET-OMat, screening and relaxations of candidate slabs, 3 runs (at most 96 atoms): from 34 s (1 face) to 1.8 min (7 faces) on 16 vCPUs (AMD EPYC), summing to 3.0 min.", "r²SCAN relaxation in a fixed cell (24 atoms, 63 k-points, spin-polarised, cell with vacuum, 5 steps): 4 s on one H100 GPU.", "r²SCAN relaxation in a fixed cell, 5 runs (spin-polarised, cell with vacuum): from 23 s (16 atoms, 81 k-points, 5 steps) to 2.1 min (48 atoms, 27 k-points, 6 steps) on 16 vCPUs (AMD EPYC), summing to 5.8 min.", "r²SCAN single point, 4 runs (spin-polarised): from 48 s (8 atoms, 2,080 k-points) to 3.8 min (24 atoms, 104 k-points, cell with vacuum) on 4 vCPUs, summing to 9.5 min.", "r²SCAN single point, 7 runs (spin-polarised): from 14 s (8 atoms, 2,028 k-points) to 2.2 min (48 atoms, 52 k-points, cell with vacuum) on 16 vCPUs (AMD EPYC), summing to 7.3 min.", "Together these used 4.9 vCPU-hours and 4 s of an H100.", "These runs were for 6 cuts of its faces together."]}}